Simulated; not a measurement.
{"formula": "Co3Mn(PO4)4", "space_group": "Pm", "property": "effective masses", "method": {"name": "r²SCAN+U without spin–orbit coupling or phonons, as the bare bands' conductivity masses, averaged over each edge's carriers at 300 K", "program": "The DFT code and BoltzTraP2 26.3.1"}, "notes": ["A carrier's mass is the harmonic mean over directions.", "The distance to the next band is the least at one k-point, among the states within 0.1 eV of the edge.", "The moments are held in their order, which a real crystal may have lost at 300 K. Another order, even of nearly the same energy, can halve or double a heavy mass.", "Values are capped at 50 mₑ. A heavier mass is only rough, and the interpolation's noise can make it far too light.", "These masses can depend strongly on the U, and with the same U two codes differed by a quarter in one of our tests. Real carriers in such a crystal may hop as small polarons, which are left out.", "The remaining notes are on the crystal's structure and ground state.", "In our tests on oxides, the gap in r²SCAN with a U missed measured ones by 0.5 eV on average, and was about as often too wide as too narrow.", "r²SCAN+U can choose the wrong magnetic order, or give one to a crystal that really has none."], "caution": "Some of these results are doubtful; see the notes after them.", "values": {"electron_mass_mₑ": 4.9, "electron_masses_by_direction_mₑ": {"along a": 3.1, "along b": 3.5, "along c": "over 50"}, "electron_density_of_states_mass_mₑ": 3.5, "effective_density_of_conduction_states_at_300_K_per_cm3": 1.7e+20, "distance_to_the_next_conduction_band_of_its_spin_eV": 0.23, "hole_mass_mₑ": 1.7, "hole_masses_by_direction_mₑ": {"along b": 0.69, "along a": 3.5, "along c": "over 50"}, "hole_density_of_states_mass_mₑ": 2.1, "effective_density_of_valence_states_at_300_K_per_cm3": 7.9e+19, "distance_to_the_next_valence_band_of_its_spin_eV": 0.51}, "structure": {"cell": {"a": 4.781, "b": 5.83, "c": 9.62, "beta": 90.06}, "sites": [["Co", "1a", 0, 0, 0], ["Co", "1a", 0.3885, 0, 0.5059], ["Co", "1b", 0.4974, 0.5, 0.9604], ["Mn", "1b", 0.8703, 0.5, 0.4511], ["P", "1a", 0.5622, 0, 0.8241], ["P", "1a", 0.8401, 0, 0.3217], ["P", "1b", 0.0602, 0.5, 0.138], ["P", "1b", 0.3352, 0.5, 0.6366], ["O", "1a", 0.1528, 0, 0.3502], ["O", "1a", 0.2482, 0, 0.8524], ["O", "1a", 0.6062, 0, 0.6668], ["O", "1a", 0.7926, 0, 0.1649], ["O", "1b", 0.1065, 0.5, 0.2953], ["O", "1b", 0.2958, 0.5, 0.7947], ["O", "1b", 0.651, 0.5, 0.6102], ["O", "1b", 0.7461, 0.5, 0.1099], ["O", "2c", 0.2122, 0.2939, 0.0686], ["O", "2c", 0.1862, 0.2925, 0.5686], ["O", "2c", 0.713, 0.2065, 0.8933], ["O", "2c", 0.6871, 0.2053, 0.3918]], "relaxed_in": "r²SCAN+U (U = 2.3 eV on Co and 1.7 eV on Mn)", "starting_structure": "a calculated one from the Materials Project"}, "ground_state": {"method": "r²SCAN+U", "program": "dft", "energy_above_hull_meV_per_atom": 45, "magnetic_order": "antiferromagnetic", "kind_of_order_is_decided_in_this_method": false}, "notes_on_the_results": {"notes": ["Electrons: 3.07 mₑ along a, 3.50 along b and over 100000 along c, with a harmonic mean of 4.91. Their density-of-states mass, with all bands and valleys, is 3.52 mₑ. At the edge's own wavevector, the next band of its spin lies 0.31 eV higher. Among the states within 0.1 eV of the edge, that vertical distance falls to about 0.23 eV.", "Holes: 0.69 mₑ along b, 3.49 along a and over 100000 along c, with a harmonic mean of 1.72. Their density-of-states mass, with all bands and valleys, is 2.15 mₑ. At the edge's own wavevector, the next band of its spin lies 0.61 eV lower. Among the states within 0.1 eV of the edge, that vertical distance falls to about 0.51 eV.", "The gap of these bands, 0.80 eV, is well under HSE06's, 2.21, but HSE06 can overstate the gaps of such compounds, so either may be the nearer.", "The magnetic cell is twice as large as the crystal's primitive cell. That folds the bands, so the next band can be the same one, brought from another wavevector."], "on_the_method": {"known_error": "We have no test on magnets or on bands as narrow as its electrons', whose masses depend strongly on the functional and the U, and whose real carriers often hop as small polarons."}}, "run_times": {"this_property": ["r²SCAN+U single point with band energies, 8 runs (48 atoms, 84 k-points, spin-polarised): from 43 s (bands at 1 k-point) to 4.5 min (bands at 160 k-points) on 16 vCPUs (AMD EPYC), summing to 24 min.", "BoltzTraP2, band interpolation and Boltzmann transport (48 atoms, 12 bands, 254 irreducible k-points): 5 s on 4 vCPUs (AMD EPYC).", "Together these used 6.5 vCPU-hours."]}}